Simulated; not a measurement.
{"material": "amorphous SiO₂/largely crystalline HfO₂ with an oxide layer of 75% Ti and 25% Tb", "family": "dipole layers between amorphous silica and largely crystalline hafnia", "design": {"dopant": "Tb", "codopant": "Ti", "share": 75}, "added_cations_1e14_per_cm2": {"Tb": 1.81, "Ti": 5.44}, "method": "Learned potentials made this structure. NEP89 quenched the two films, and PET-MAD relaxed them, and then, with every mass set to 25 u, melted the middle of the stack at 5000 K, held it at 3200 K for 4.5 ps, cooled it to 1400 K in 9 ps and then to 100 K, and relaxed it. r²SCAN in our DFT code at 500 eV (PAW, Γ point, dipole correction) then relaxed it for up to 12 steps, towards 0.12 eV/Å. Atoms tagged 0 stayed where the potentials put them, and those tagged 2 moved as one body. The undoped stacks' and crystalline oxides' values were calculated beforehand in our DFT code, with the same PAW files. A threshold shift is the vacuum step of a blank, which is the same stack with a layer of HfO₂, less this stack's. The learned potential is poor for open 4f shells, so it melted Y in place of Tb, and only the DFT relaxation tells the two apart. There Tb is trivalent, with its 4f electrons held in the core, so their levels are left out of the gap.", "check_against_measurements": "This method missed its check: for six elements, differences between mean shifts were 0.32 V off, where 0.25 was allowed and predicting no change gives 0.44. That supports a large change's direction, and not its size. The other quantities are unchecked. No measured shift was compared for Tb. Measured with Ti alone, in other stacks: about +0.25 V for 1 nm of its oxide (Maeng et al., Applied Physics Letters 96, 082905, 2010).", "limits": "There is no silicon channel, gate metal or fixed charge, and the layer was put at the interface by hand. The potentials have no explicit long-range electrostatics. PET-MAD's energies favour large dipoles more than r²SCAN's do, so it probably exaggerates differences between layers. The slab's free faces can set its gap. The melt's height is fixed by an assumed volume for each oxide, which the added thickness mostly repeats.", "note": "This is one small glass. Its step scatters from glass to glass by 0.6 to 1.2 V, depending on the layer, so only the mean of many is a prediction. A state's shares are as our DFT code divides it among the atoms, and another division would give other shares.", "caution": "Some of these results are doubtful; see the notes after them.", "zero_of_the_shifts": "The blank only adds HfO₂ to HfO₂, which should shift nothing, yet its vacuum step lies 0.26 ± 0.05 V from that of the stack with no layer, for an unknown cause. So the zero of these shifts is unsure by about that much, and those from the blank were mostly more negative than the measured ones. This layer's mean shift is negative from the blank and positive from the stack with no layer, so the calculation doesn't show which way it moves a threshold.", "threshold_shift_of_all_cells_V": {"mean": -0.127, "standard_error": 0.06, "cells": 128, "mean_from_the_stack_with_no_layer": 0.138}, "r2SCAN": {"vacuum_step_hafnia_less_silica_eV": -2.115, "slab_gap_eV": 2.989, "highest_filled_state_shares": {"O": 0.95, "Si": 0.01, "Hf": 0.02, "Tb": 0.01, "Ti": 0.01}, "lowest_empty_state_shares": {"O": 0.21, "Si": 0.0, "Hf": 0.04, "Tb": 0.0, "Ti": 0.75}, "threshold_shift_V": 0.253, "largest_force_left_eV_per_angstrom": 0.06, "dopants": {"Tb": {"effective_coordination_number": 4.84, "oxygen_bond_angstrom": 2.254, "share_of_its_oxygens_on_Si": 0.44, "share_of_its_oxygens_on_Hf": 0.56}, "Ti": {"effective_coordination_number": 4.36, "oxygen_bond_angstrom": 1.864, "share_of_its_oxygens_on_Si": 0.19, "share_of_its_oxygens_on_Hf": 0.77}}, "Si_O_Si_bridges": 43, "oxygens_on_one_Si": 10, "O_O_bonds": 0}, "structure_from_the_learned_potentials": {"cell_angstrom": [10.5, 10.5, 29.0], "elements": "O O O O Si O Si O O O O O Si O O Si Si Si O Si Si O O O Si O Si O O Si O O O Si O O O O O Si Si O O Si O O O O O Si Si O O O O O O Si Si O Si O O O Si Si O O Si O O Si O Hf Hf O O O O O O O O O O O O Hf O O Hf Hf O O O Hf Hf O O Hf O Hf Hf O Hf Hf Hf Hf O O Hf O Hf O O O O O O O O O O Hf O O O O Hf Hf Hf Hf O O O O Hf O Hf O O Hf O O O O O Tb O Ti O O O Ti O O Tb O Ti O Ti O O Ti O Ti O", "tags": "01001111001000010100011011110001001000001110110010001011111100011010110121211222221112211222122211121112112111222212111121112122211212222221211111111111111111111111111", "positions_angstrom": [[7.958, 3.794, 7.733], [6.248, 8.346, 10.07], [5.118, 6.359, 5.433], [9.864, 5.05, 6.182], [1.271, 9.323, 9.81], [0.615, 3.303, 9.862], [3.228, 4.095, 11.202], [4.816, 10.498, 11.777], [9.252, 0.925, 7.885], [0.346, 1.408, 5.752], [4.728, 3.774, 11.779], [6.62, 9.999, 7.747], [1.799, 3.466, 8.696], [5.679, 4.941, 7.522], [5.818, 0.955, 5.574], [0.532, 8.381, 13.987], [1.825, 1.175, 6.429], [3.923, 9.65, 10.765], [1.164, 7.209, 6.64], [4.845, 2.131, 6.125], [5.746, 4.946, 5.889], [6.282, 3.456, 9.744], [7.439, 3.18, 11.88], [1.703, 10.051, 6.435], [0.547, 3.24, 11.49], [10.489, 2.522, 17.967], [6.942, 7.212, 11.082], [9.479, 8.028, 13.727], [5.318, 7.782, 7.763], [0.31, 5.913, 7.214], [3.46, 8.271, 6.088], [2.135, 3.104, 11.91], [8.858, 8.914, 8.914], [5.643, 9.071, 8.696], [2.343, 10.014, 10.792], [2.117, 8.838, 8.513], [7.311, 4.863, 5.424], [4.976, 3.59, 5.373], [1.847, 2.175, 7.717], [2.095, 8.552, 6.915], [9.523, 7.556, 9.499], [0.578, 10.075, 13.788], [8.242, 0.849, 10.312], [9.296, 1.217, 6.255], [6.857, 7.684, 12.623], [3.146, 3.787, 9.574], [4.357, 10.012, 9.014], [9.771, 6.56, 8.239], [8.472, 6.968, 10.563], [6.4, 3.652, 8.206], [5.002, 7.804, 6.163], [8.697, 2.614, 5.679], [0.423, 7.98, 10.228], [8.28, 0.032, 5.706], [0.202, 0.017, 9.693], [9.97, 2.059, 11.85], [2.803, 5.648, 11.49], [9.161, 0.03, 9.207], [8.372, 1.771, 11.682], [3.776, 8.078, 11.404], [6.719, 10.214, 6.11], [3.318, 1.574, 5.851], [5.481, 2.404, 7.635], [2.57, 0.746, 19.5], [1.714, 0.292, 14.779], [8.514, 4.124, 6.237], [2.659, 1.585, 14.582], [6.064, 8.851, 5.485], [6.229, 4.078, 11.198], [6.342, 5.684, 11.096], [1.253, 4.799, 7.946], [2.906, 7.044, 12.342], [6.389, 2.458, 21.804], [6.325, 7.654, 17.624], [7.854, 2.456, 23.196], [0.55, 4.446, 15.514], [5.037, 6.0, 18.124], [1.136, 5.959, 21.807], [1.136, 9.463, 21.803], [1.139, 2.462, 21.813], [9.112, 9.472, 21.606], [3.9, 7.712, 23.562], [7.967, 4.083, 19.502], [4.745, 7.73, 16.074], [0.736, 8.02, 15.569], [6.706, 4.204, 23.625], [3.863, 9.473, 21.607], [1.09, 0.829, 18.055], [2.544, 2.372, 17.497], [3.898, 4.21, 23.573], [5.276, 7.707, 22.097], [7.859, 5.955, 23.195], [7.33, 9.54, 14.576], [1.461, 7.711, 23.615], [9.114, 2.459, 21.614], [5.27, 0.709, 22.096], [9.334, 5.824, 19.48], [5.098, 9.444, 17.931], [0.012, 9.481, 18.04], [0.02, 0.712, 22.098], [7.496, 6.355, 18.729], [1.156, 7.719, 17.481], [3.748, 9.442, 19.493], [6.712, 7.706, 23.622], [3.793, 2.448, 19.334], [9.246, 2.526, 19.515], [7.859, 9.46, 23.192], [6.486, 0.574, 18.047], [2.576, 9.471, 17.582], [5.057, 0.671, 19.926], [2.608, 5.959, 23.192], [6.386, 9.458, 21.807], [2.607, 2.46, 23.201], [9.146, 4.21, 23.569], [5.616, 5.391, 14.938], [1.454, 0.709, 23.625], [4.882, 0.322, 15.748], [8.354, 5.424, 14.356], [9.946, 7.724, 19.958], [7.688, 1.001, 16.607], [9.146, 0.708, 23.571], [10.394, 0.738, 19.932], [2.806, 4.512, 19.068], [7.018, 3.994, 15.101], [6.703, 0.709, 23.621], [2.498, 6.323, 16.798], [3.896, 0.712, 23.569], [1.458, 4.213, 23.627], [0.024, 7.712, 22.094], [1.676, 4.435, 17.153], [9.125, 9.584, 19.485], [0.022, 4.208, 22.101], [4.956, 7.751, 20.002], [9.113, 5.961, 21.61], [9.15, 7.713, 23.563], [3.866, 5.956, 21.61], [2.607, 9.463, 23.191], [3.863, 2.464, 21.615], [5.271, 4.205, 22.101], [0.691, 0.655, 16.004], [6.387, 5.954, 21.81], [4.047, 2.312, 15.866], [2.525, 7.525, 19.279], [5.201, 4.054, 19.92], [10.484, 4.439, 12.446], [7.882, 0.918, 12.955], [3.391, 4.228, 15.891], [8.979, 0.649, 14.97], [5.653, 2.556, 14.608], [4.028, 6.03, 15.394], [0.192, 5.961, 17.957], [2.772, 9.549, 14.875], [10.413, 4.204, 20.058], [3.942, 9.345, 16.256], [8.826, 2.907, 14.659], [7.904, 0.976, 19.405], [5.837, 0.416, 13.605], [5.073, 2.143, 17.777], [9.833, 4.38, 14.185], [6.886, 4.037, 17.043], [7.753, 7.807, 14.271], [3.553, 6.618, 13.778], [1.481, 7.69, 12.864], [6.445, 4.716, 18.633], [7.507, 9.139, 18.43], [3.702, 6.133, 19.523], [7.41, 7.36, 16.054]]}, "structure_after_r2SCAN": {"cell_angstrom": [10.5, 10.5, 29.0], "elements": "O O O O Si O Si O O O O O Si O O Si Si Si O Si Si O O O Si O Si O O Si O O O Si O O O O O Si Si O O Si O O O O O Si Si O O O O O O Si Si O Si O O O Si Si O O Si O O Si O Hf Hf O O O O O O O O O O O O Hf O O Hf Hf O O O Hf Hf O O Hf O Hf Hf O Hf Hf Hf Hf O O Hf O Hf O O O O O O O O O O Hf O O O O Hf Hf Hf Hf O O O O Hf O Hf O O Hf O O O O O Tb O Ti O O O Ti O O Tb O Ti O Ti O O Ti O Ti O", "tags": "01001111001000010100011011110001001000001110110010001011111100011010110121211222221112211222122211121112112111222212111121112122211212222221211111111111111111111111111", "positions_angstrom": [[7.958, 3.794, 7.733], [6.299, 8.356, 10.033], [5.118, 6.359, 5.433], [9.864, 5.05, 6.182], [1.276, 9.313, 9.814], [0.615, 3.261, 9.797], [3.317, 4.022, 11.115], [4.871, 10.462, 11.67], [9.252, 0.925, 7.885], [0.346, 1.408, 5.752], [4.793, 3.722, 11.737], [6.62, 9.999, 7.747], [1.799, 3.466, 8.696], [5.679, 4.941, 7.522], [5.818, 0.955, 5.574], [0.742, 8.298, 13.718], [1.825, 1.175, 6.429], [3.936, 9.645, 10.686], [1.164, 7.209, 6.64], [4.845, 2.131, 6.125], [5.746, 4.946, 5.889], [6.364, 3.496, 9.751], [7.529, 3.23, 11.893], [1.703, 10.051, 6.435], [0.634, 3.238, 11.4], [10.853, 2.424, 17.523], [6.965, 7.247, 11.064], [9.693, 7.974, 13.438], [5.318, 7.782, 7.763], [0.31, 5.913, 7.214], [3.46, 8.271, 6.088], [2.204, 3.064, 11.833], [8.858, 8.914, 8.914], [5.643, 9.071, 8.696], [2.355, 9.982, 10.806], [2.117, 8.838, 8.513], [7.311, 4.863, 5.424], [4.976, 3.59, 5.373], [1.847, 2.175, 7.717], [2.095, 8.552, 6.915], [9.528, 7.554, 9.494], [0.866, 9.968, 13.463], [8.275, 0.911, 10.263], [9.296, 1.217, 6.255], [6.9, 7.847, 12.567], [3.194, 3.706, 9.505], [4.357, 10.012, 9.014], [9.771, 6.56, 8.239], [8.482, 6.95, 10.554], [6.4, 3.652, 8.206], [5.002, 7.804, 6.163], [8.697, 2.614, 5.679], [0.42, 7.98, 10.226], [8.28, 0.032, 5.706], [0.215, 0.014, 9.696], [10.064, 2.082, 11.816], [2.932, 5.587, 11.299], [9.18, 0.026, 9.193], [8.47, 1.821, 11.615], [3.874, 8.036, 11.189], [6.719, 10.214, 6.11], [3.318, 1.574, 5.851], [5.481, 2.404, 7.635], [2.983, 0.651, 19.101], [2.064, 0.176, 14.378], [8.514, 4.124, 6.237], [3.017, 1.463, 14.183], [6.064, 8.851, 5.485], [6.286, 4.108, 11.203], [6.358, 5.719, 11.17], [1.253, 4.799, 7.946], [3.084, 6.969, 12.13], [6.84, 2.364, 21.36], [6.634, 7.579, 17.35], [8.305, 2.362, 22.753], [0.939, 4.46, 15.185], [5.378, 5.871, 17.684], [1.587, 5.864, 21.364], [1.588, 9.369, 21.36], [1.59, 2.368, 21.37], [9.563, 9.378, 21.163], [4.351, 7.618, 23.119], [8.37, 3.975, 19.041], [5.151, 7.659, 15.709], [0.99, 7.934, 15.286], [7.157, 4.11, 23.182], [4.314, 9.379, 21.164], [1.482, 0.748, 17.66], [2.9, 2.306, 17.141], [4.35, 4.116, 23.13], [5.727, 7.613, 21.654], [8.31, 5.861, 22.752], [7.711, 9.485, 14.533], [1.912, 7.617, 23.172], [9.566, 2.365, 21.171], [5.721, 0.615, 21.652], [9.697, 5.718, 19.066], [5.428, 9.367, 17.559], [0.331, 9.438, 17.596], [0.471, 0.617, 21.655], [7.828, 6.267, 18.423], [1.45, 7.631, 17.183], [4.099, 9.359, 19.092], [7.163, 7.612, 23.178], [4.184, 2.382, 18.934], [9.629, 2.428, 19.074], [8.31, 9.366, 22.749], [6.829, 0.499, 17.722], [2.891, 9.364, 17.223], [5.48, 0.598, 19.518], [3.06, 5.864, 22.749], [6.837, 9.364, 21.364], [3.058, 2.366, 22.758], [9.597, 4.116, 23.126], [5.93, 5.295, 14.522], [1.906, 0.614, 23.182], [5.146, 0.228, 15.476], [8.602, 5.43, 14.089], [10.398, 7.634, 19.47], [8.033, 1.084, 16.337], [9.597, 0.614, 23.128], [10.81, 0.652, 19.502], [3.206, 4.422, 18.728], [7.315, 3.872, 14.671], [7.154, 0.615, 23.178], [2.87, 6.285, 16.532], [4.348, 0.617, 23.126], [1.909, 4.118, 23.184], [0.475, 7.617, 21.651], [2.03, 4.371, 16.808], [9.497, 9.511, 19.063], [0.474, 4.114, 21.658], [5.404, 7.644, 19.539], [9.564, 5.867, 21.167], [9.602, 7.618, 23.12], [4.317, 5.862, 21.166], [3.058, 9.369, 22.748], [4.314, 2.369, 21.172], [5.722, 4.111, 21.658], [1.096, 0.577, 15.631], [6.838, 5.86, 21.367], [4.354, 2.228, 15.493], [2.916, 7.482, 18.965], [5.62, 3.95, 19.505], [10.618, 4.541, 12.202], [8.058, 0.899, 12.854], [3.723, 4.161, 15.546], [9.323, 0.652, 14.728], [5.951, 2.411, 14.288], [4.387, 5.94, 15.089], [0.54, 5.832, 17.558], [3.107, 9.418, 14.485], [10.814, 4.102, 19.618], [4.239, 9.216, 15.904], [9.185, 2.93, 14.394], [8.298, 0.867, 19.057], [6.094, 0.154, 13.404], [5.437, 2.089, 17.388], [10.11, 4.458, 13.961], [7.238, 3.986, 16.606], [8.016, 7.76, 14.118], [3.812, 6.573, 13.528], [1.655, 7.537, 12.642], [6.828, 4.62, 18.208], [7.855, 9.079, 18.054], [4.083, 6.055, 19.102], [7.807, 7.218, 15.86]]}, "notes_on_the_results": {"known_limit": "Where our DFT code holds a lanthanide's 4f shell in the core, it uses pslibrary's PAW files with an added f projector. That projector was set by agreement with VASP, so a repeat in VASP isn't wholly independent. "}, "run_times": ["melt and quench of 2 cells with the learned potential PET-MAD, 64 runs (167 atoms): 2,082 to 5,155 s each on 4 vCPUs (AMD EPYC, Intel Xeon).", "r²SCAN relaxation in our DFT code, 128 runs (167 atoms): 120 to 1,335 s each on 16 vCPUs (AMD EPYC, Intel Xeon).", "HSE06 single point in our DFT code, 4 runs (167 atoms): 457 to 1,070 s each on 16 vCPUs (AMD EPYC, Intel Xeon)."]}